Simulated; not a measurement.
{"formula": "Mn2Zn", "space_group": "I4/mmm", "property": "magnetic moments under pressure", "method": {"name": "r²SCAN, from cells of slightly less and more volume with the shape and atoms relaxed, at 0 K", "program": "dft", "known_error": "In our tests of r²SCAN on three strongly magnetic metals, the net moment's fall with pressure was within 12% of the measured one in two of them, but three times too small in YFe₂, and in 29 crystals whose d ln m/d ln V was 1 or more, another meta-GGA found no magnetic order in half, and typically differed by a factor of two in the rest."}, "notes": ["r²SCAN can give V, Cr or Mn moments that are too large, or that the real metal lacks, and may then make it far too soft. In one test, on ten metals in which a third or more of the atoms were of those elements and had at least 1 μB, three bulk moduli were 24 to 43% below the measured ones, and the rest within 18%.", "The remaining notes are on the crystal's structure and ground state.", "r²SCAN can give a metal moments that are too large, or that the real one lacks, and can choose the wrong order.", "r²SCAN's large moments on Mn made several metals' volumes over 5% too large in our tests."], "structure": {"cell": {"a": 3.108, "c": 8.862}, "sites": [["Mn", "4e", 0, 0, 0.3323], ["Zn", "2a", 0, 0, 0]], "relaxed_in": "r²SCAN", "starting_structure": "a calculated one from the Alexandria database"}, "values": {"log_moment_slope_with_log_volume": 0.72, "hydrostatic_bulk_modulus_GPa": 79.7}, "ground_state": {"method": "r²SCAN", "program": "dft", "energy_above_hull_meV_per_atom": 0, "magnetic_order": "antiferromagnetic"}, "notes_on_the_results": {"notes": ["With 2% less and more volume (steps of 0.02 in ln V), and the shape and atoms relaxed, in the same magnetic order, the pressure changes by +1.66 and −1.53 GPa, which is a bulk modulus of 79.7 GPa. Each 1% of volume changes a by 0.22% and c by 0.56%.", "The integral of the spin density's size, which is 2.67 μB per atom, changes by −1.47% when squeezed and by +1.40% when stretched, so d ln m/d ln V is 0.72."]}, "run_times": {"this_property": ["r²SCAN relaxation in a fixed cell, 7 runs (6 atoms, 968 k-points, spin-polarised): from 6 s (1 step) to 12 s (3 steps) on 16 vCPUs (Intel Xeon), summing to 63 s."]}}